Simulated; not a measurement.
{"formula": "Pd3In", "space_group": "I4/mmm", "property": "Raman spectrum", "method": {"name": "harmonic modes at Γ, from force constants by perturbation theory in r²SCAN", "program": "The DFT code, with our own scripts for the modes and their symmetries", "known_error": "In our tests on 8 metals, half of 23 measured Raman lines were met within 2.1%, but three were 13 to 15% off."}, "notes": ["The lines' areas aren't calculated.", "The k-points can move a metal's low modes far: in our tests a denser mesh raised one by half in one metal, and made a large imaginary one real in another."], "caution": "Some of these results are doubtful; see the notes after them.", "structure": {"cell": {"a": 4.08, "c": 15.349}, "sites": [["Pd", "4c", 0, 0.5, 0], ["Pd", "4d", 0, 0.5, 0.25], ["Pd", "4e", 0, 0, 0.1261], ["In", "4e", 0, 0, 0.375]], "relaxed_in": "r²SCAN", "starting_structure": "a calculated one from the Materials Project"}, "values": {"lines_allowed_by_symmetry": 6, "strongest_line_cm-1": null, "strongest_line_percent_of_area": null, "strongest_line_efficiency_1e-9_per_cm_per_sr": null, "total_efficiency_1e-9_per_cm_per_sr": null, "lines": [{"frequency_cm-1": 102, "symmetry": "Eg", "kinetic_energy_and_motion": "In 65%, Pd 35%"}, {"frequency_cm-1": 122, "symmetry": "Eg", "kinetic_energy_and_motion": "Pd 82%, In 18%"}, {"frequency_cm-1": 133, "symmetry": "B1g", "kinetic_energy_and_motion": "Pd 100%"}, {"frequency_cm-1": 138, "symmetry": "A1g", "kinetic_energy_and_motion": "Pd 60%, In 40%"}, {"frequency_cm-1": 159, "symmetry": "A1g", "kinetic_energy_and_motion": "In 60%, Pd 40%"}, {"frequency_cm-1": 186, "symmetry": "Eg", "kinetic_energy_and_motion": "Pd 83%, In 17%"}], "optical_modes_by_where_symmetry_allows_them": {"Raman": "2A1g + B1g + 3Eg", "infrared": "3A2u + 4Eu", "neither Raman nor infrared": "B2u"}}, "ground_state": {"method": "r²SCAN", "program": "dft", "energy_above_hull_meV_per_atom": 0, "magnetic_order": "none"}, "notes_on_the_results": {"notes": ["In r²SCAN the crystal has no gap, so any laser would be in resonance.", "A separate calculation of its harmonic spectrum, by frozen waves, found no imaginary mode at its own wavevectors."]}, "run_times": {"this_property": ["r²SCAN DFPT Γ-point phonons with their ground state (8 atoms, 800 k-points): 13 min on 16 vCPUs (AMD EPYC)."]}}